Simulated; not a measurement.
{"formula": "CaAuZn11", "space_group": "C2/m", "property": "electric field gradients and quadrupole couplings", "method": {"name": "r²SCAN", "program": "dft", "known_error": "These runs use's own PAW data, which differ from the ground state's."}, "notes": ["The gradients are for atoms at rest. Vzz is the tensor's principal value of largest size. A coupling is the size of eQVzz/h, for the isotope's tabulated quadrupole moment Q (Stone, IAEA, INDC(NDS)-0833, 2021). A site's number counts its element's sites in the structure's order.", "Spin–orbit coupling is left out, which can move the gradients at and beside Au. In our tests it moved some heavy elements' by next to nothing, and Bi's in Bi₂Se₃ by over half.", "At Ca, Zn1, Zn2, Zn3 and Zn4, a coarser mesh of k-points may change the gradient by up to a quarter, or by 0.04 × 10²¹ V/m² where it is small."], "caution": "Some of these results are doubtful; see the notes after them.", "values": {"sites": {"Ca": {"Vzz_1e21_V_per_m2": -0.48, "asymmetry": 0.46, "isotope": "43Ca", "quadrupole_coupling_size_MHz": 0.469, "highest_NQR_line_MHz": 0.098}, "Au": {"Vzz_1e21_V_per_m2": -2.9, "asymmetry": 0.35, "Vzz_axis": "at 43° to its shortest bond (to Zn)", "isotope": "197Au", "quadrupole_coupling_size_MHz": 38.3, "highest_NQR_line_MHz": 19.6}, "Zn1": {"Vzz_1e21_V_per_m2": -3.01, "asymmetry": 0.45, "isotope": "67Zn", "quadrupole_coupling_size_MHz": 8.89, "highest_NQR_line_MHz": 2.57}, "Zn2": {"Vzz_1e21_V_per_m2": -1.09, "asymmetry": 0.71, "isotope": "67Zn", "quadrupole_coupling_size_MHz": 3.22, "highest_NQR_line_MHz": 0.893}, "Zn3": {"Vzz_1e21_V_per_m2": 2.63, "asymmetry": 0.88, "isotope": "67Zn", "quadrupole_coupling_size_MHz": 7.77, "highest_NQR_line_MHz": 2.1}, "Zn4": {"Vzz_1e21_V_per_m2": 2.9, "asymmetry": 0.65, "isotope": "67Zn", "quadrupole_coupling_size_MHz": 8.56, "highest_NQR_line_MHz": 2.4}}}, "structure": {"cell": {"a": 5.179, "b": 12.649, "c": 6.756, "beta": 112.3}, "sites": [["Ca", "2a", 0, 0, 0], ["Au", "2c", 0, 0, 0.5], ["Zn", "2d", 0, 0.5, 0.5], ["Zn", "4e", 0.25, 0.25, 0], ["Zn", "8j", 0.103, 0.3873, 0.2175], ["Zn", "8j", 0.1864, 0.1788, 0.3542]], "relaxed_in": "r²SCAN", "starting_structure": "a calculated one from the Alexandria database"}, "ground_state": {"method": "r²SCAN", "program": "dft", "energy_above_hull_meV_per_atom": 52, "magnetic_order": "none"}, "notes_on_the_results": {"notes": ["At Au, a coarser mesh of k-points changes the gradient by 10%.", "By Löwdin's projections in the DFT code, Au's d orbitals hold 9.75 electrons, and dxy + dx²−y² − (dxz + dyz)/2 − dz² is +0.02, with z along the axis of Vzz. These counts move charge from anions to cations, so they compare only between sites with like neighbours, and to about 0.03 electron. A positive imbalance makes Vzz more positive, but uneven p orbitals, which aren't counted, often outweigh it.", "The gradient at Au is less sure than the known error says. Those of linear gold(I) were 11 to 38% too small, and those of square-planar gold(III) up to 1.9 mm/s off, most of all where the measured one is near zero.", "Where the asymmetry is near 1, Vzz's sign and axis say little."]}, "run_times": {"this_property": ["r²SCAN single point with electric field gradients (13 atoms, 900 k-points): 2.2 min on 4 vCPUs (Intel Xeon).", "r²SCAN single point with electric field gradients on a coarser k-mesh as a check (13 atoms, 450 k-points): 91 s on 4 vCPUs (Intel Xeon).", "r²SCAN single point (13 atoms, 450 k-points): 24 s on 16 vCPUs (AMD EPYC).", "Together these used 21 vCPU-minutes."]}}